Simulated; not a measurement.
{"formula": "NaCeTeS", "space_group": "R3m", "property": "electric field gradients and quadrupole couplings", "method": {"name": "r²SCAN+rVV10", "program": "dft", "known_error": "In our tests on 74 crystals, none a known magnet or with a U, 83 quadrupole couplings lay typically 10% from the measured ones, but small ones can be far off, and in four salts with nearly degenerate d orbitals Fe's Mössbauer splittings were mostly 1.6 to 3 times too large."}, "notes": ["The gradients are for atoms at rest. Vzz is the tensor's principal value of largest size. A coupling is the size of eQVzz/h, for the isotope's tabulated quadrupole moment Q (Stone, IAEA, INDC(NDS)-0833, 2021).", "Spin–orbit coupling is left out, which can move the gradients at and beside Ce and Te. In our tests it moved some heavy elements' by next to nothing, and Bi's in Bi₂Se₃ by over half.", "The gradients are those of the magnetic state, whose order, uneven filling of the orbitals or slight distortion can give a site a gradient or an asymmetry that the structure's symmetry forbids. Where it makes a site's atoms differ, the largest is given. An NQR line leaves out the hyperfine field of that order, which would split it.", "The remaining notes are on the crystal's structure and ground state.", "r²SCAN leaves the 4f electron of trivalent Ce at the Fermi level, which can make an insulator a metal. A partly filled 4f shell has several states in r²SCAN, and a calculation can end in one that is up to 0.1 eV per atom above the lowest.", "r²SCAN+rVV10 can choose the wrong magnetic order, or give one to a crystal that really has none."], "caution": "The crystal's structure or ground state is in some doubt; see the notes after the results.", "structure": {"cell": {"a": 4.353, "c": 20.991}, "sites": [["Na", "3a", 0, 0, 0], ["Ce", "3a", 0, 0, 0.4835], ["Te", "3a", 0, 0, 0.2427], ["S", "3a", 0, 0, 0.75]], "relaxed_in": "r²SCAN+rVV10", "starting_structure": "a calculated one from the Open Quantum Materials Database"}, "values": {"sites": {"Na": {"Vzz_1e21_V_per_m2": 0.035, "asymmetry": 0.0, "Vzz_axis": "along c", "isotope": "23Na", "quadrupole_coupling_size_MHz": 0.089, "highest_NQR_line_MHz": 0.044}, "Ce": {"Vzz_1e21_V_per_m2": null}, "Te": {"Vzz_1e21_V_per_m2": 2.96, "asymmetry": 0.01}, "S": {"Vzz_1e21_V_per_m2": -0.66, "asymmetry": 0.01, "isotope": "33S", "quadrupole_coupling_size_MHz": 1.1, "highest_NQR_line_MHz": 0.551}}}, "ground_state": {"method": "r²SCAN+rVV10", "program": "dft", "energy_above_hull_meV_per_atom": 29, "magnetic_order": "antiferromagnetic", "kind_of_order_is_decided_in_this_method": false}, "notes_on_the_results": {"notes": ["In 10²¹ V/m², Vzz comes out as +4.08 (asymmetry 0.03) at Ce. That isn't given as a value, since the f shell may be partly filled, and this calculation can't be relied on for which of its orbitals are filled.", "The remaining notes are on the crystal's structure and ground state.", "The magnetic order is undecided, since the lowest states are too close to rank with confidence.", "The gap depends on the order: in r²SCAN+rVV10 and on the same k-points, another state, with a net moment of 1.0 μB per formula unit, has a gap that is 0.09 eV narrower.", "Beside the open 4f shell of trivalent Ce, the gap in r²SCAN+rVV10 usually opens at the 4f levels, and one of this size was typically a third of HSE06's in our tests."]}, "run_times": {"this_property": ["r²SCAN+rVV10 single point with electric field gradients (8 atoms, 196 k-points, spin-polarised): 79 s on 16 vCPUs (Intel Xeon)."]}}